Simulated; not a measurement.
{"formula": "Tl3BiPu2Te6", "space_group": "C2/m", "property": "Bader charges", "method": {"name": "r²SCAN+rVV10, with Bader's analysis of the density", "program": "our DFT code", "known_error": "In our tests on over 100 crystals, our DFT code's and VASP's mean charges of an element differed by 0.01 e in the median, and by about 0.3 e at most, in perchlorates, where our DFT code's match a calculation with all the electrons."}, "notes": ["A Bader charge is not an oxidation state: in a salt it's usually smaller, and in an alloy it also counts how the atoms share the space.", "Our own script averages the atoms' charges, and gives any maximum of the density on a bond between two like atoms of a non-metal or metalloid to those atoms.", "The values leave out spin–orbit coupling.", "The remaining notes are on the crystal's structure and ground state.", "A partly filled 5f shell has several states in r²SCAN, and a calculation can end in one that is up to 0.1 eV per atom above the lowest, with another gap and another ranking of the magnetic orders.", "The ground state's band edges weren't searched for again with spin–orbit coupling, so its gap with that may be too wide. The ground state's two gaps alone don't show whether spin–orbit coupling has inverted the bands.", "With moments on an open 5f shell, the gap in r²SCAN+rVV10 was typically one to two thirds of HSE06's in our tests, both without spin–orbit coupling, which may narrow them.", "With spin–orbit coupling a gap in r²SCAN+rVV10 is usually too narrow, unless the bands are inverted, so it needn't be nearer the real one than the gap without.", "r²SCAN+rVV10 can choose the wrong magnetic order, or give one to a crystal that really has none."], "caution": "The crystal's structure or ground state is in some doubt; see the notes after the results.", "structure": {"cell": {"a": 7.796, "b": 13.731, "c": 8.369, "beta": 108.63}, "sites": [["Tl", "2a", 0, 0, 0], ["Tl", "4g", 0, 0.3313, 0], ["Bi", "2d", 0, 0.5, 0.5], ["Pu", "4h", 0, 0.1661, 0.5], ["Te", "4i", 0.2394, 0, 0.7223], ["Te", "8j", 0.2401, 0.3337, 0.7197]], "relaxed_in": "r²SCAN+rVV10", "starting_structure": "a calculated one from the Alexandria database"}, "values": {"mean_charges_e": {"Tl": 0.47, "Bi": 0.86, "Pu": 1.58, "Te": -0.91}, "mean_basin_volumes_Å3": {"Tl": 32.2, "Bi": 26.8, "Pu": 23.7, "Te": 42.3}}, "ground_state": {"method": "r²SCAN+rVV10", "program": "our DFT code", "energy_above_hull_meV_per_atom": 6, "magnetic_order": "antiferromagnetic"}, "notes_on_the_results": {"notes": ["The remaining notes are on the crystal's structure and ground state.", "The ground state's moments on plutonium are the spins alone, without the orbital moments that spin–orbit coupling brings. The real moments on plutonium, and their order, may be quite different, or they may vanish.", "Against the structure on which the magnetic orders were first compared, the lowest one's relaxation strains the crystal by up to 2.4%."]}, "run_times": {"this_property": ["Our DFT code, r²SCAN+rVV10 single point with Bader charges (24 atoms, 48 k-points, spin-polarised): 4.0 min on 16 vCPUs (Intel Xeon)."]}}